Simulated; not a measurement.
{"formula": "BaCaAuBi", "space_group": "F-43m", "property": "infrared spectrum", "method": {"name": "r²SCAN+rVV10, from the harmonic vibrations at Γ and the Born charges, with the response to a field in r²SCAN", "program": "dft", "known_error": "In our tests of r²SCAN on 200 measured infrared and Raman lines of 41 crystals, half of the frequencies were within 1.6% and nine in ten within 7%, soft ones worst, but no intensity was compared with a measurement."}, "notes": ["By symmetry, the optical modes are 3T2, seen in both Raman and infrared spectra.", "Only a few kinds of bond are examined in naming a mode's motion, so it may also stretch others.", "The lines are at their harmonic, transverse frequencies. Stability away from Γ wasn't calculated. Intensities are areas, averaged over directions and for a mole of the formula as it's written. A relative one has the largest as 100. Only the main shares of the kinetic energy are given.", "The values leave out spin–orbit coupling.", "The remaining notes are on the crystal's structure and ground state.", "Without spin–orbit coupling, the gap in r²SCAN+rVV10 of a compound of Pb, Bi or Po can be far wider than the real one, as it is in PbTe and Bi₂Te₃.", "With spin–orbit coupling a gap in r²SCAN+rVV10 is usually too narrow, so it needn't be nearer the real one than the gap without."], "structure": {"cell": {"a": 7.942}, "sites": [["Ba", "4a", 0, 0, 0], ["Ca", "4b", 0.5, 0.5, 0.5], ["Au", "4c", 0.25, 0.25, 0.25], ["Bi", "4d", 0.75, 0.75, 0.75]], "relaxed_in": "r²SCAN+rVV10", "starting_structure": "a calculated one from the Alexandria database"}, "values": {"infrared_active_lines": 3, "strongest_line_cm-1": 101, "its_intensity_km_per_mol": 732, "total_intensity_km_per_mol": 1080, "highest_polar_longitudinal_frequency_cm-1": 143, "lines": [{"frequency_cm-1": 39, "symmetry": "T2", "relative_intensity": 3, "raman_active": true, "kinetic_energy": "Au 66%, Bi 21%"}, {"frequency_cm-1": 101, "symmetry": "T2", "relative_intensity": 100, "raman_active": true, "kinetic_energy": "Ba 51%, Bi 42%", "motion": "stretches Ba–Bi"}, {"frequency_cm-1": 130, "symmetry": "T2", "relative_intensity": 45, "raman_active": true, "kinetic_energy": "Ca 81%, Ba 18%", "motion": "stretches Ca–Bi"}]}, "ground_state": {"method": "r²SCAN+rVV10", "program": "dft", "energy_above_hull_meV_per_atom": 84, "magnetic_order": "none"}, "notes_on_the_results": {"notes": ["The Born charges, as means over directions and each element's atoms, are 2.81 for Ba, 2.86 for Ca, −1.04 for Au and −4.63 for Bi. A flat surface's strongest phonon polariton, at which the permittivity is −1, lies at 142 cm⁻¹, and most of its motion is that of lines of higher frequency than the one at 101 cm⁻¹."]}, "run_times": {"this_property": ["r²SCAN+rVV10 finite-difference Γ-point phonons with their ground state (4 atoms, 6×6×6 k-mesh): 56 s on 4 vCPUs (Intel Xeon).", "r²SCAN DFPT permittivity and Born charges with their ground state (4 atoms, 6×6×6 k-mesh, 10×10×10 k-mesh for the density and further k-points of its own for the field's response): 48 s on 4 vCPUs (AMD EPYC).", "Together these used 6.9 vCPU-minutes."]}}